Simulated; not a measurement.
{"formula": "ScZr2TaO", "space_group": "P4/mmm", "property": "plasma frequency and Fermi velocity", "method": {"name": "r²SCAN", "program": "The DFT code and BoltzTraP2 26.3.1", "known_error": "In our tests on 28 metals, its plasma frequencies missed the measured ones by 13% in the median and were mostly too high, most of all in the magnets Fe and FeSn, at 1.7 and 2.6 times the measured."}, "notes": ["BoltzTraP2 interpolated the bands from 216 irreducible k-points. The sums over the Fermi surface are at 300 K, without spin–orbit coupling. The plasma frequency is Drude's, unscreened. All electrons are taken to have one mean free path λ, which isn't calculated. Correlations that make electrons heavier are left out."], "values": {"plasma_frequency_eV": 4.42, "rms_fermi_velocity_1e5_m_per_s": 4.74, "resistivity_times_mean_free_path_1e-16_ohm_m2": 12.2}, "structure": {"cell": {"a": 4.548, "c": 4.262}, "sites": [["Sc", "1a", 0, 0, 0], ["Zr", "2e", 0, 0.5, 0.5], ["Ta", "1c", 0.5, 0.5, 0], ["O", "1b", 0, 0, 0.5]], "relaxed_in": "r²SCAN", "starting_structure": "a calculated one from the Alexandria database"}, "ground_state": {"method": "r²SCAN", "program": "dft", "energy_above_hull_meV_per_atom": 132, "magnetic_order": "none"}, "notes_on_the_results": {"notes": ["On their own k-mesh, these sums have 0.59 states per eV and atom at the Fermi level.", "The resistivity times λ is 12.0 × 10⁻¹⁶ Ω m² in the ab plane and 12.7 along c, with a harmonic mean of 12.2."]}, "run_times": {"this_property": ["r²SCAN single point with band energies, 3 runs (5 atoms, 490 k-points): from 6 s (bands at 90 k-points) to 11 s (bands at 320 k-points) on 4 vCPUs (AMD EPYC), summing to 24 s.", "BoltzTraP2, band interpolation and Boltzmann transport, 2 runs (5 atoms): 5 s (5 bands, 90 irreducible k-points) and 5 s (6 bands, 216 irreducible k-points) on 4 vCPUs (AMD EPYC).", "Together these used 2.3 vCPU-minutes."]}}